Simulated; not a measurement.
{"material": "I4₁/amd Sn(100) on P-31m Ta₂N(11-2-1)", "family": "joints between two conductors", "design": {"substrate": "Ta2N", "film": "Sn", "fit": 1}, "method": "One abrupt interface between two stoichiometric slabs in vacuum, at 0 K, with the film strained to the substrate. Indices are on the axes of each space group's standard setting. Each crystal was relaxed beforehand in r²SCAN+rVV10 in VASP. The learned potential PET-MAD ranked its faces and endings, and with D3 chose the arrangement, and but for magnetic metals and some other magnets set the film's thinning and inner displacements and each slab's far face, which DFT holds as they are. r²SCAN+rVV10 in our DFT code (PAW, 480 eV, dipole correction) relaxed up to 6 Å on each side of the interface, and the same atoms of each slab alone, for up to three pairs of endings. The values are those of the pair with the highest work of separation less the cost of its two cuts, which is the potential's less what the bare slabs gain in DFT.", "check_against_measurements": {"summary": "The works were compared with published values for 30 pairs. The 6 pairs of solid elements, whose values rest on estimated surface energies, were 0.27 J/m² off (root mean square), but the 24 of a metal on a carbide, nitride or boride, mostly measured as liquid drops and then raised by 28% (the median by which the solid metals' calculated surface energies exceed their liquids' measured surface tensions), were 1.3 J/m² too high on average, and their differences hardly beat predicting none (1.15 against 1.26 J/m²). The work functions of 41 faces, nearly all of elements, were 0.31 eV off, and 0.11 eV too low on average. Works between other compounds, and the distance, are unchecked. About a fifth of the library was added after this comparison: most of its magnets, ordered alloys and semimetals, every crystal of over 24 atoms, and those with Pr, Nd or a noble gas.", "properties": {"work of separation": {"bar": "missed, with an error in a change of 1.18 J/m², against a bar of 0.45 and 1.44 for predicting no change", "least_change_taken_as_resolved": "1.45 J/m²"}, "contact potential": {"bar": "missed, with an error in a change of 0.41 eV, against a bar of 0.30 and 0.82 for predicting no change", "least_change_taken_as_resolved": "0.45 eV"}}}, "warnings": ["Nothing tests how far the two crystals would react in time, or whether this interface could be grown. Other faces, endings or oxygen contents can give very different values."], "caution": "Some of these results are doubtful; see the notes after them.", "substrate": {"formula": "Ta2N", "space_group": "P-31m", "lattice_lengths_A": [5.279, 5.279, 4.923], "face": "(11-2-1)", "cells_in_the_ending": 1, "outer_planes_before_relaxing": "Ta₃N₂, Ta₃ at 0.4 Å, N at 1.3 Å, Ta₃N₂ at 2.4 Å", "on_the_relaxed_bare_face": "each element's outermost atom lies at a depth of 0.0 Å for N and 0.2 Å for Ta", "bare_work_function_eV": 4.33}, "film": {"formula": "Sn", "space_group": "I4_1/amd", "lattice_lengths_A": [5.836, 5.836, 3.185], "face": "(100)", "cells_in_the_ending": 1, "outer_planes_before_relaxing": "Sn₂, Sn₂ at 2.9 Å", "note": "The lattice lengths are the unstrained crystal's, and the bare levels the strained film's.", "bare_work_function_eV": 4.06}, "fit": "6 cells of Sn(100) on 2 of Ta₂N(11-2-1), with [001] along [1-100], in 102.2 Å² and 138 atoms; the film is strained by −4.3% and −4.3% in the plane and +2.9% along its normal", "values": {"work_of_separation_J_per_m2": 2.38, "shortest_distance_across_A": 2.77, "contact_potential_eV": -0.27}, "standard_errors": {}, "definitions": {"work_of_separation_J_per_m2": "The energy to part the interface into two relaxed slabs, with the film still strained.", "shortest_distance_across_A": "The shortest distance between an atom of the substrate and one of the film.", "contact_potential_eV": "The film's work function less the substrate's, on the bare faces that join."}, "search": ["the learned potential PET-MAD, with D3's dispersion, relaxed 32 placings of 2 pairs of endings, and has a work of separation of 2.68 J/m² for this one", "Ta₂N ends, before relaxing and in one cell of its face, in Ta₃N₂, Ta₃ at 0.4 Å, N at 1.3 Å, Ta₃N₂ at 2.4 Å", "Sn ends, before relaxing and in one cell of its face, in Sn₂, Sn₂ at 2.9 Å"], "other_endings": ["in the same DFT with Ta₂N ending in N, Ta₃N₂ at 1.1 Å, Ta₃ at 1.3 Å, N at 2.3 Å, which ranks 0.54 J/m² behind: contact potential −0.15 eV and work of separation 1.86 J/m², with a bare work function of 4.21 eV for Ta₂N and Sn–N nearest across (its joined cell's furthest atom, of Sn, moved 0.78 Å; less sure, for a slab that may have changed form)"], "bonding": "shortest distance across 2.77 Å (Sn–N, the film's atom first); contacts within 1.17 times their covalent radii and 0.7 Å of both atoms' shortest: Sn–Ta 31.3 per nm² at 2.88–3.33 Å", "structure": {"cell_A": [[5.791, 7.076, 0.0], [-8.646, 7.076, 0.0], [0.0, 0.0, 35.84]], "symbols": "N Ta Ta Ta N N Ta Ta Ta N Ta Ta Ta N N Ta Ta Ta N Ta Ta Ta N N Ta Ta Ta N Ta Ta Ta N N Ta Ta Ta N Ta Ta Ta N N Ta Ta Ta N Ta Ta Ta N N Ta Ta Ta N Ta Ta Ta N N Ta Ta Ta N Ta Ta Ta N N Ta Ta Ta N Ta Ta Ta N N Ta Ta Ta N Ta Ta Ta N N Ta Ta Ta Sn Sn Sn Sn Sn Sn Sn Sn Sn Sn Sn Sn Sn Sn Sn Sn Sn Sn Sn Sn Sn Sn Sn Sn Sn Sn Sn Sn Sn Sn Sn Sn Sn Sn Sn Sn Sn Sn Sn Sn Sn Sn Sn Sn Sn Sn Sn Sn", "substrate_atoms": 90, "positions_from_the_learned_potential_A": [[-0.89, 6.64, 7.0], [-2.3, 7.79, 7.82], [2.99, 5.52, 7.94], [0.98, 3.06, 7.94], [-4.45, 7.61, 7.79], [-2.54, 9.94, 7.79], [-4.63, 9.71, 8.24], [-2.75, 12.08, 8.09], [-6.59, 7.39, 8.09], [2.49, 3.87, 9.14], [0.96, 5.12, 10.04], [-2.42, 9.85, 10.1], [-4.34, 7.5, 10.11], [-2.6, 11.99, 10.25], [-6.47, 7.25, 10.26], [-1.4, 7.05, 10.45], [-6.65, 9.38, 10.46], [-4.71, 11.74, 10.46], [-2.85, 8.25, 11.45], [-4.33, 9.45, 12.42], [-6.26, 7.09, 12.42], [-2.4, 11.81, 12.42], [-6.46, 9.22, 12.6], [-4.52, 11.58, 12.6], [1.99, 4.28, 12.77], [3.91, 6.65, 12.79], [0.05, 1.93, 12.79], [0.49, 5.5, 13.74], [-0.98, 6.7, 14.79], [-4.32, 11.41, 14.74], [-6.25, 9.06, 14.74], [4.13, 6.48, 14.95], [0.25, 1.75, 14.94], [-3.31, 8.61, 15.19], [0.04, 3.89, 15.04], [1.99, 6.26, 15.04], [-4.8, 9.83, 16.12], [2.33, 4.0, 16.94], [0.45, 1.66, 17.05], [4.26, 6.3, 17.05], [0.26, 3.78, 17.18], [2.14, 6.08, 17.17], [0.04, 5.89, 17.33], [-5.31, 8.23, 17.44], [-3.33, 10.65, 17.44], [-8.1, 6.64, 7.0], [-0.87, 0.72, 7.82], [-4.23, 5.52, 7.94], [-0.45, 10.14, 7.94], [2.77, 7.61, 7.79], [-1.11, 2.86, 7.79], [-3.21, 2.63, 8.24], [-1.32, 5.01, 8.09], [0.63, 7.39, 8.09], [-4.73, 3.87, 9.14], [-6.26, 5.12, 10.04], [-0.99, 2.77, 10.1], [2.88, 7.5, 10.11], [-1.17, 4.91, 10.25], [0.75, 7.25, 10.26], [-8.61, 7.05, 10.45], [0.57, 9.38, 10.46], [-3.28, 4.66, 10.46], [-1.43, 1.17, 11.45], [-2.9, 2.37, 12.42], [0.96, 7.09, 12.42], [-0.97, 4.73, 12.42], [0.76, 9.22, 12.63], [-3.09, 4.5, 12.63], [0.56, 11.35, 12.79], [-3.3, 6.64, 12.81], [-1.37, 9.0, 12.81], [-6.71, 5.49, 13.75], [-2.4, 13.78, 14.74], [-2.93, 4.34, 14.8], [0.95, 9.08, 14.81], [-3.1, 6.48, 15.03], [-1.18, 8.83, 15.03], [3.89, 8.63, 15.16], [-1.38, 10.98, 15.1], [-5.24, 6.25, 15.1], [-3.39, 2.78, 16.2], [0.89, 11.08, 17.14], [-0.98, 8.75, 17.18], [-2.98, 6.3, 17.19], [-1.24, 10.89, 17.21], [-5.13, 6.14, 17.21], [-7.22, 5.91, 17.42], [1.96, 8.16, 17.42], [-1.81, 3.55, 17.42], [-7.25, 8.14, 28.83], [3.85, 8.47, 28.84], [-1.77, 1.6, 25.85], [-7.41, 7.93, 25.84], [-7.31, 8.06, 22.79], [3.92, 8.53, 22.48], [-1.67, 1.37, 19.37], [-7.24, 7.92, 19.75], [-2.93, 4.6, 28.83], [-0.47, 12.01, 28.84], [-6.09, 5.14, 25.85], [-3.09, 4.4, 25.84], [-2.99, 4.52, 22.84], [-0.43, 12.08, 22.92], [-6.1, 5.0, 20.04], [-3.13, 4.5, 19.78], [-5.32, 10.5, 28.83], [-0.01, 3.76, 28.84], [0.16, 3.96, 25.85], [-5.48, 10.29, 25.84], [-5.37, 10.41, 22.77], [0.02, 3.82, 22.84], [0.08, 3.89, 19.84], [-5.42, 10.34, 19.67], [-1.0, 6.96, 28.83], [-4.33, 7.29, 28.84], [-4.16, 7.5, 25.85], [-1.16, 6.76, 25.84], [-1.07, 6.9, 22.83], [-4.27, 7.36, 22.88], [-4.15, 7.37, 19.94], [-1.19, 6.88, 19.71], [-3.39, 12.86, 28.83], [1.92, 6.12, 28.84], [2.09, 6.32, 25.85], [-3.55, 12.65, 25.84], [-3.46, 12.78, 22.79], [1.96, 6.19, 22.84], [2.0, 6.23, 19.84], [-3.4, 12.61, 19.75], [0.93, 9.32, 28.83], [-2.4, 9.65, 28.84], [-2.23, 9.86, 25.85], [0.77, 9.11, 25.84], [0.9, 9.24, 22.83], [-2.34, 9.72, 22.88], [-2.25, 9.69, 19.94], [0.76, 9.26, 19.77]], "relaxed_positions_A": [[-0.89, 6.64, 7.0], [-2.3, 7.79, 7.82], [2.99, 5.52, 7.94], [0.98, 3.06, 7.94], [-4.45, 7.61, 7.79], [-2.54, 9.94, 7.79], [-4.63, 9.71, 8.24], [-2.75, 12.08, 8.09], [-6.59, 7.39, 8.09], [2.49, 3.87, 9.14], [0.96, 5.12, 10.04], [-2.42, 9.85, 10.1], [-4.34, 7.5, 10.11], [-2.6, 11.99, 10.25], [-6.47, 7.25, 10.26], [-1.4, 7.05, 10.45], [-6.65, 9.38, 10.46], [-4.71, 11.74, 10.46], [-2.85, 8.25, 11.45], [-4.33, 9.45, 12.42], [-6.26, 7.09, 12.42], [-2.4, 11.81, 12.42], [-6.47, 9.23, 12.62], [-4.53, 11.59, 12.62], [1.98, 4.29, 12.76], [3.92, 6.65, 12.78], [0.05, 1.92, 12.78], [0.5, 5.5, 13.74], [-0.96, 6.7, 14.76], [-4.3, 11.41, 14.74], [-6.24, 9.03, 14.74], [4.14, 6.49, 14.93], [0.24, 1.74, 14.93], [-3.32, 8.62, 15.15], [0.03, 3.89, 15.05], [1.99, 6.27, 15.05], [-4.79, 9.83, 16.14], [2.33, 4.01, 16.91], [0.48, 1.65, 17.02], [4.28, 6.28, 17.02], [0.26, 3.74, 17.19], [2.18, 6.08, 17.18], [0.04, 5.87, 17.29], [-5.28, 8.24, 17.44], [-3.32, 10.63, 17.44], [-8.1, 6.64, 7.0], [-0.87, 0.72, 7.82], [-4.23, 5.52, 7.94], [-0.45, 10.14, 7.94], [2.77, 7.61, 7.79], [-1.11, 2.86, 7.79], [-3.21, 2.63, 8.24], [-1.32, 5.01, 8.09], [0.63, 7.39, 8.09], [-4.73, 3.87, 9.14], [-6.26, 5.12, 10.04], [-0.99, 2.77, 10.1], [2.88, 7.5, 10.11], [-1.17, 4.91, 10.25], [0.75, 7.25, 10.26], [-8.61, 7.05, 10.45], [0.57, 9.38, 10.46], [-3.28, 4.66, 10.46], [-1.43, 1.17, 11.45], [-2.9, 2.37, 12.42], [0.96, 7.09, 12.42], [-0.97, 4.73, 12.42], [0.76, 9.23, 12.63], [-3.1, 4.51, 12.63], [0.56, 11.36, 12.77], [-3.31, 6.65, 12.8], [-1.38, 9.01, 12.81], [-6.7, 5.48, 13.75], [-2.39, 13.77, 14.71], [-2.91, 4.35, 14.79], [0.96, 9.07, 14.79], [-3.08, 6.5, 14.99], [-1.19, 8.81, 14.99], [3.88, 8.63, 15.14], [-1.37, 10.98, 15.1], [-5.24, 6.25, 15.1], [-3.39, 2.78, 16.19], [0.89, 11.09, 17.12], [-0.97, 8.74, 17.14], [-2.97, 6.29, 17.14], [-1.22, 10.87, 17.22], [-5.1, 6.13, 17.22], [-7.19, 5.89, 17.37], [1.94, 8.16, 17.42], [-1.83, 3.56, 17.42], [-7.29, 8.14, 28.84], [3.81, 8.48, 28.84], [-1.81, 1.6, 25.85], [-7.45, 7.94, 25.84], [-7.3, 8.05, 22.78], [3.89, 8.49, 22.39], [-1.63, 1.33, 19.25], [-7.25, 7.96, 19.74], [-2.97, 4.6, 28.84], [-0.51, 12.02, 28.84], [-6.13, 5.14, 25.85], [-3.13, 4.4, 25.84], [-3.02, 4.54, 22.83], [-0.42, 12.06, 22.92], [-6.12, 5.03, 20.04], [-3.16, 4.53, 19.79], [-5.36, 10.5, 28.84], [-0.05, 3.76, 28.84], [0.12, 3.96, 25.85], [-5.52, 10.3, 25.84], [-5.36, 10.4, 22.72], [-0.03, 3.76, 22.87], [-0.04, 3.93, 19.93], [-5.49, 10.41, 19.64], [-1.04, 6.96, 28.84], [-4.37, 7.3, 28.84], [-4.2, 7.5, 25.85], [-1.2, 6.76, 25.84], [-1.1, 6.91, 22.82], [-4.29, 7.35, 22.88], [-4.15, 7.4, 19.96], [-1.23, 6.92, 19.67], [-3.43, 12.86, 28.84], [1.88, 6.12, 28.84], [2.05, 6.32, 25.85], [-3.59, 12.66, 25.84], [-3.46, 12.79, 22.78], [1.93, 6.14, 22.87], [1.91, 6.32, 19.93], [-3.42, 12.62, 19.74], [0.89, 9.32, 28.84], [-2.44, 9.66, 28.84], [-2.27, 9.86, 25.85], [0.73, 9.12, 25.84], [0.88, 9.24, 22.82], [-2.35, 9.72, 22.88], [-2.27, 9.69, 19.96], [0.73, 9.29, 19.78]], "largest_force_eV_per_A": 0.068}, "notes_on_the_results": {"warnings": ["In the joined cell, through much of the slab of Sn, some distances between neighbours have changed by about 0.4 Å beyond any strain, so it may no longer have the structure that is named."]}, "run_times": ["structure search with the learned potential PET-MAD and D3 (138 atoms): 197 s on 16 vCPUs (AMD EPYC).", "r²SCAN+rVV10 relaxation of a slab in our DFT code, 5 runs (48 to 138 atoms): 64 to 415 s each on 16 vCPUs (AMD EPYC).", "r²SCAN+rVV10 single point of a slab in our DFT code, 2 runs (138 atoms): 185 to 274 s each on 60 vCPUs (Intel Xeon).", "r²SCAN+rVV10 single point of a slab in our DFT code, 3 runs (48 to 90 atoms): 44 to 110 s each on 16 vCPUs (AMD EPYC, Intel Xeon)."]}